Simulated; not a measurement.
{"series": "HCOOH* → HCOO* + H* on Rh(211)", "what_changes": "the layer that covers the face", "about": "These values are gathered from the members' own records, and the series may have further members that aren't given here. A pair of members is compared in the methods that have both. The methods disagree on it if two put it in opposite orders, each by more than any stated margin, and it's otherwise too close to tell if one is within that margin. Signs are counted likewise. A percentage is null where the mean size is within the margin. Agreement between methods doesn't show that they're right.", "quantities": [{"quantity": "the top above the free molecule, in eV", "methods_and_checks": ["Plane-wave PAW DFT. rev-vdW-DF2 made the structures and vibrations, from starts that learned potentials proposed, and r²SCAN+rVV10, optB88-vdW and RPBE are single points on those structures. optB88-vdW is close kin to rev-vdW-DF2, so their agreement shows little. RPBE has no dispersion, so it binds large fragments too weakly, to the slab and to each other. A star marks what is adsorbed. Energies are electronic, with no zero-point energy unless they say so. PET-MAD ran with D3 dispersion. A covered cell keeps its whole layer, and no barrier to getting through that is counted. Against 15 barriers of small molecules on Ru, Rh, Ir and NiAl, derived from measurements (three are those of functionals that match molecular beams, one of them RPBE), the mean absolute error was 0.41 eV (46% of the mean size) in rev-vdW-DF2, 0.50 (55%) in r²SCAN+rVV10, 0.35 (39%) in optB88-vdW and 0.16 (18%) in RPBE. On average rev-vdW-DF2 put the 7 from the gas 0.56 eV (77%) too low, the 5 splittings on the surface 0.29 eV (31%) too low and the 3 recombinations 0.28 eV (22%) too high. In rev-vdW-DF2, 29 differences between them of over 0.2 eV (0.87 on average) were 58% off, and 86% had the right sign. So rev-vdW-DF2 missed our pass mark (0.2 eV and 25%, with differences under 50% off and 85% right in sign). RPBE met it. Trends between faces are barely tested. No measured case had a halogen, a precursor or a large ligand, or was on Mo or a silicide. That check is of clean faces. Among spectators only two values were checked, water's binding among O on Ru and CO's barrier to burning among O on Rh (with 0.44 of a layer, against the measured 0.5), and the mean absolute error was 0.18 eV (20% of the mean size) in rev-vdW-DF2, 0.33 (37%) in r²SCAN+rVV10, 0.18 (21%) in optB88-vdW and 0.27 (30%) in RPBE. These are too few for a pass."], "members": [{"member": "none", "rev-vdW-DF2": -0.63, "r²SCAN+rVV10": -0.87, "optB88-vdW": -0.65, "RPBE": 0.19}, {"member": "(Cp)*, 3 in the cell, or 1.7 a nm² (Cp is cyclopentadienyl, C5H5)", "note": "Its own record lists doubts.", "rev-vdW-DF2": -0.71, "r²SCAN+rVV10": -0.9, "optB88-vdW": -0.76, "RPBE": 0.17}, {"member": "(EtCp)*, 3 in the cell, or 1.7 a nm² (EtCp is ethylcyclopentadienyl, C7H9)", "note": "Its own record lists doubts.", "rev-vdW-DF2": -0.75, "r²SCAN+rVV10": -0.94, "optB88-vdW": -0.8, "RPBE": 0.08}, {"member": "(MeCp)*, 3 in the cell, or 1.7 a nm² (MeCp is methylcyclopentadienyl, C6H7)", "note": "Its own record lists doubts. ", "rev-vdW-DF2": -0.77, "r²SCAN+rVV10": -0.96, "optB88-vdW": -0.83, "RPBE": -0.04}, {"member": "acac*, 3 in the cell, or 1.7 a nm² (acac is acetylacetonate, C5H7O2)", "note": "Its own record lists doubts.", "rev-vdW-DF2": -0.65, "r²SCAN+rVV10": -0.84, "optB88-vdW": -0.71, "RPBE": 0.11}, {"member": "hfac*, 3 in the cell, or 1.7 a nm² (hfac is hexafluoroacetylacetonate, C5HO2F6)", "note": "Its own record lists doubts. ", "rev-vdW-DF2": -0.58, "r²SCAN+rVV10": -0.84, "optB88-vdW": -0.62, "RPBE": 0.39}, {"member": "CH2CHCH2*, 3 in the cell, or 2.8 a nm²", "note": "Its own record lists doubts.", "rev-vdW-DF2": -0.33, "r²SCAN+rVV10": -0.53, "optB88-vdW": -0.4, "RPBE": 0.69}, {"member": "Cl*, 6 in the cell, or 5.6 a nm²", "note": "Its own record lists doubts.", "rev-vdW-DF2": -0.01, "r²SCAN+rVV10": -0.22, "optB88-vdW": -0.01, "RPBE": 1.02}, {"member": "CO*, 10 in the cell, or 9.4 a nm²", "rev-vdW-DF2": 0.38, "r²SCAN+rVV10": 0.11, "optB88-vdW": 0.36, "RPBE": 1.73}], "agreement": {"margin": 0.05, "all methods but RPBE": {"on_each_member's_sign": {"agree": 8, "disagree": 0, "too_close_to_tell": 1}, "on_each_pair's_order": {"agree": 29, "disagree": 0, "too_close_to_tell": 7}}, "all methods": {"on_each_member's_sign": {"agree": 1, "disagree": 7, "too_close_to_tell": 1}, "on_each_pair's_order": {"agree": 28, "disagree": 1, "too_close_to_tell": 7}}, "r²SCAN+rVV10 against rev-vdW-DF2": {"on_each_member's_sign": {"agree": 8, "disagree": 0, "too_close_to_tell": 1}, "on_each_pair's_order": {"agree": 30, "disagree": 0, "too_close_to_tell": 6}, "mean_difference": -0.216, "mean_absolute_difference_as_percent_of_the_mean_size": 40.3, "mean_absolute_difference_in_changes_between_members_as_percent_of_their_mean_size": 8.5}, "optB88-vdW against rev-vdW-DF2": {"on_each_member's_sign": {"agree": 8, "disagree": 0, "too_close_to_tell": 1}, "on_each_pair's_order": {"agree": 31, "disagree": 0, "too_close_to_tell": 5}, "mean_difference": -0.0411, "mean_absolute_difference_as_percent_of_the_mean_size": 7.7, "mean_absolute_difference_in_changes_between_members_as_percent_of_their_mean_size": 6.4}, "RPBE against rev-vdW-DF2": {"on_each_member's_sign": {"agree": 1, "disagree": 6, "too_close_to_tell": 2}, "on_each_pair's_order": {"agree": 29, "disagree": 1, "too_close_to_tell": 6}, "mean_difference": 0.932, "mean_absolute_difference_as_percent_of_the_mean_size": 174.4, "mean_absolute_difference_in_changes_between_members_as_percent_of_their_mean_size": 50.1}}}]}